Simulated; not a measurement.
{"property": "binding of a point defect to a dislocation", "host": "GaP", "host_structure": "zinc-blende", "dislocation": "perfect screw dislocation", "burgers_vector": "1/2⟨110⟩, 3.86 Å long", "line": "⟨110⟩", "form": "glide set, reconstructed with a double period, which in r²SCAN lies 0.04 eV/Å above the lowest form found", "defect": "Al in place of Ga", "series": ["Substitutes for Ga, and its vacancy, at the perfect screw dislocation (glide set) in GaP, by defect", "Al in place of Ga at the dislocations of GaP, by dislocation"], "definition": "The defect's energy in the perfect crystal less that at its best place found at the core, each over the same cell without it, so that a positive value means attraction. The defect is defined by the atoms added and removed, and may take any shape. The main value has the Fermi level at the middle of each method's own gap, and on each side the charge that HSE06 makes stable there, among those found. The cores' own bands keep their filling.", "cell": "A periodic cell of 576 atoms, 15.4 Å long along the line, has two straight dislocations of opposite sign. Each lies 19 Å from the nearest other, and the cell was strained to cancel its mean stress, except along the line. They were begun undissociated, and the cell is too small for widely split partials. One dislocation takes the defect.", "method": "Plane-wave PAW DFT in our DFT code, at 0 K, with no vibrations or spin–orbit coupling. Every run has a cutoff of 330 eV (the middle of its fade, and below the program's default for many elements) and Gaussian smearing of 0.01 eV. r²SCAN relaxed the structures, at its own lattice. The values in HSE06 and a dielectric-dependent r²SCAN hybrid (10.7% exact exchange, which is 1/ε∞ in r²SCAN) are single points on those. Each supercell's energy follows our DFT code's search for lower electronic states, magnetic ones included. The reference is a perfect supercell of 576 atoms with the same length along the line. Forces are under 0.02 eV/Å, at the k-point (¼, ¼, ¼). Charged cells have Kumagai and Oba's correction, with r²SCAN's static permittivity (a mean of 11.4), and the two cells are aligned by the potential at the atoms farthest from the cores. A charge counts only where our own test finds its carriers bound to the defect, and not spread through the cell or along a core. A carrier that only a hybrid's own relaxation would trap is missed.", "search": "At the core the learned potential PET-MAD made 63 relaxations, from unlike sites and from random leaps. At each charge of the main search another learned potential relaxed 43 starts. DFT relaxed 30 structures: the lowest of those and some sites picked for their strain or bonding, and at other charges its own lowest and some with a bond opened. The perfect crystal was searched likewise, with 3 in DFT.", "known_errors": "This kind of calculation missed its small check against measurements. In Si, r²SCAN binds neutral O 44% and neutral B 90% more strongly than measured, and neutral Au 53% more weakly, though measurements average over sites. A weaker check of sites, mostly against images of nitride alloys, passed with 9 of 10: in eight cases in GaN, AlN and diamond (four from one experiment) r²SCAN puts the solute on the observed side of the core, as its size alone would, and in GaN it picks the dislocation that gathers more Al, but not the one that gathers more Mg. Binding energies in other hosts, and the charge levels, are unchecked. In 15 repeats, a cell with 1.8 times the atoms changed r²SCAN's binding by 0.025 eV (3%) on average, and by up to 0.08 eV (20%) for a charged dopant in GaAs. In 5, a longer line changed it by 0.016 eV (1%) on average. In 29 random cases, two searches from different seeds, one twice as wide and neither with exchanges of atoms, gave main values within 0.05 eV in 25. For a vacancy and an interstitial in SiC they differed by 0.6 and 0.7 eV (19 and 66%). In 6 cases the energy at some charge differed by over 0.1 eV, so the other charges and the levels are less sure. On 67 bindings in 14 semiconductors, r²SCAN in VASP differed by 0.024 eV (2%) on average, and at most by 0.18 eV (43%), for Cu in InP. That leaves out five in which VASP ended in another spin state, and those in which it gave no value. In 58 tests of r²SCAN, PBEsol and RPBE on small cells, these settings gave forces within 0.5% of those at 600 eV with the default cores.", "charge": {"at_the_core": 0, "in_the_perfect_crystal": 0}, "binding_energy_eV": {"r²SCAN": 0.04, "HSE06": 0.04, "dielectric-dependent r²SCAN hybrid": 0.04}, "agreement": "All find attraction. They span 0.00 eV, or 0% of their mean size.", "by_charge": {"+2": {"r²SCAN at the core": "4 P at 2.35–2.48 Å, 0.0 μB, but not stable while the clean core is neutral, so the core itself may hold these carriers", "r²SCAN in the perfect crystal": "leaves holes in a band"}, "+1": {"r²SCAN at the core": "4 P at 2.34–2.44 Å, 1.0 μB, but not stable while the clean core is neutral, so the core itself may hold these carriers", "r²SCAN in the perfect crystal": "not calculated"}, "0": {"r²SCAN at the core": "4 P at 2.35–2.40 Å, 0.0 μB", "r²SCAN in the perfect crystal": "4 P at 2.36 Å, 0.0 μB", "binding_eV": {"r²SCAN": 0.04, "HSE06": 0.04}}, "−1": {"r²SCAN at the core": "4 P at 2.35–2.41 Å, 1.0 μB, but not stable while the clean core is neutral, so the core itself may hold these carriers", "r²SCAN in the perfect crystal": "not calculated"}, "−2": {"r²SCAN at the core": "4 P at 2.35–2.41 Å, 0.0 μB, but not stable while the clean core is neutral, so the core itself may hold these carriers", "r²SCAN in the perfect crystal": "leaves electrons in a band"}}, "charge_levels": {"about": "Transitions between the charges that count, in eV above the perfect crystal's valence edge, so with no shallow, hydrogen-like ones. HSE06 has only the charges that r²SCAN makes stable, or nearly so, in or near its gap, at the core or in the crystal. The core's are given only within the window in which the clean core stays neutral, as judged by the clean array's bands and by opening a bond to trap two carriers. Here it's narrowed by a deeper trap, which separate runs found by relaxing a guest's charged form without the guest.", "r²SCAN": {"crystal's_gap": 1.85, "in_the_perfect_crystal": "none found", "window": [0.16, 1.29], "at_the_core": "none found", "binding_eV_with_the_Fermi_level_at_the_window's_ends": [0.04, 0.05]}, "HSE06": {"crystal's_gap": 2.23, "in_the_perfect_crystal": "none found", "window": [0.4, 1.68], "at_the_core": "none found", "binding_eV_with_the_Fermi_level_at_the_window's_ends": [0.05, 0.05]}}, "by_place": {"about": "r²SCAN's binding at each unlike place that it relaxed, with the charge 0 there and in the perfect crystal.", "columns": ["x from the core's middle (Å)", "y", "the clean site's volume (% over the crystal's)", "nearest atoms", "binding (eV)"], "rows": [[-4.2, 0.6, 0.5, "4 P at 2.35–2.40 Å", 0.04], [-2.1, 3.7, 0.5, "4 P at 2.35–2.40 Å", 0.04], [1.3, 3.7, 2.1, "4 P at 2.30–2.50 Å", 0.03], [-3.0, -2.5, 2.4, "4 P at 2.32–2.50 Å", 0.03], [-4.3, 0.6, -3.0, "4 P at 2.33–2.40 Å", 0.01], [9.4, -8.9, 0.2, "4 P at 2.36–2.37 Å", 0.0, "between the dislocations"], [-1.1, 0.8, 8.3, "3 P + 1 Ga at 2.33–2.66 Å", -0.19]]}, "structures_in_r²SCAN": {"about": "Of the main states. Atoms are given in Å from the guest, with z along the line, and at the core y normal to {111}. The crystal's nearest neighbours are 2.36 Å apart. A Löwdin charge depends on its basis, and suits only a comparison of the two places.", "clean_core": {"period_ang": 7.71, "in_7.71_ang_of_line": {"rings_of_3_4_5_or_7_atoms": {"5": 4, "7": 8}, "atoms_without_their_four_usual_neighbours": {"Ga bonded to 1 Ga and 3 P": 2, "P bonded to 3 Ga and 1 P": 2}}, "shortest_and_longest_bonds_ang": {"Ga–P": [2.3, 2.52], "P–P": [2.3, 2.3], "Ga–Ga": [2.62, 2.62]}, "least_and_greatest_bond_angle_deg": [91, 127]}, "at_the_core": {"ang_from_the_core's_middle": 4.3, "clean_site's_Voronoi_volume_percent_over_the_crystal's": 0.5, "clean_site's_neighbours": {"P": 4}, "electron's_potential_energy_at_the_clean_site_over_the_far_atoms'_eV": 0.03, "nearest_atoms": "4 P at 2.35–2.40 Å", "ang_off_its_site": 0.01, "host_atoms_that_moved_over_0.3_bonds": 0, "Lowdin_charge_e": 0.42, "moment_added_to_the_cell_muB": 0.0, "atoms": ["Al 0.00 0.00 0.00", "P 1.12 -0.77 -1.91", "P -0.10 2.35 -0.29", "P -2.22 -0.82 0.11", "P 1.00 -0.85 2.01", "Ga 1.19 -3.12 -1.36", "Ga -1.22 3.12 1.65", "Ga 2.12 3.10 -0.52", "Ga -0.13 -0.03 -3.82", "Ga -3.37 -0.03 -1.83", "Ga -2.15 -3.17 0.45", "Ga 3.14 0.06 2.29", "Ga -0.13 -0.04 3.89", "Ga -3.39 -0.04 1.99", "Ga -1.21 3.14 -2.22", "P 3.24 2.30 1.39", "Ga 1.21 -3.17 2.53", "Ga 3.18 0.10 -2.81"]}, "in_the_perfect_crystal": {"nearest_atoms": "4 P at 2.36 Å", "ang_off_its_site": 0.0, "host_atoms_that_moved_over_0.3_bonds": 0, "Lowdin_charge_e": 0.41, "moment_added_to_the_cell_muB": 0.0, "relaxation_volume_from_the_cell's_pressure_ang3": 0.7, "atoms": ["Al 0.00 0.00 0.00", "P 1.11 -0.79 -1.93", "P 0.00 2.36 0.00", "P -2.23 -0.79 0.00", "P 1.11 -0.79 1.93", "Ga 0.00 0.00 -3.86", "Ga 3.34 0.00 -1.93", "Ga 3.34 0.00 1.93", "Ga 0.00 0.00 3.86", "Ga 1.11 -3.15 -1.93", "Ga 1.11 -3.15 1.93", "Ga 2.23 3.15 0.00", "Ga -3.34 0.00 -1.93", "Ga -2.23 -3.15 0.00", "Ga -3.34 0.00 1.93", "Ga -1.11 3.15 -1.93", "Ga -1.11 3.15 1.93"]}}, "run_times": ["r²SCAN relaxation of the host alone in the dipole's cell, with a search for lower electronic states, in our DFT code (576 atoms): 46 s on one H200.", "a search of a defect's sites and shapes, with the learned potential PET-MAD, 2 runs (576 atoms): 191 to 261 s each on 16 vCPUs (AMD EPYC 9755, Intel Xeon).", "r²SCAN relaxation of the defect in the dipole's cell, with a search for lower electronic states, in our DFT code, 30 runs (576 atoms): 41 to 313 s each on one H100.", "relaxations with a learned potential, and not DFT, 8 runs (576 atoms): 4 to 12 s each on one shared H100.", "r²SCAN relaxation of the host after the guest has left, in the dipole's cell, with a search for lower electronic states, in our DFT code (576 atoms): 60 s on one H100.", "HSE06 single point of the defect in the dipole's cell, with a search for lower electronic states, in our DFT code, 4 runs (576 atoms): 87 to 111 s each on one H100.", "HSE06 single point of the host alone in the dipole's cell, with a search for lower electronic states, in our DFT code (576 atoms): 79 s on one H200.", "r²SCAN relaxation of carriers that the clean core traps, in the dipole's cell, with a search for lower electronic states, in our DFT code, 4 runs (576 atoms): 43 to 82 s each on one H200.", "HSE06 single point of carriers that the clean core traps, in the dipole's cell, with a search for lower electronic states, in our DFT code (576 atoms): 101 s on one H100.", "HSE06 single point of carriers that the clean core traps, in the dipole's cell, with a search for lower electronic states, in our DFT code, 2 runs (576 atoms): 78 to 92 s each on one H200.", "dielectric-dependent r²SCAN hybrid single point of the defect in the dipole's cell, with a search for lower electronic states, in our DFT code (576 atoms): 130 s on one H100.", "dielectric-dependent r²SCAN hybrid single point of the host alone in the dipole's cell, with a search for lower electronic states, in our DFT code (576 atoms): 114 s on one H200.", "r²SCAN relaxation of the host alone in the perfect supercell, with a search for lower electronic states, in our DFT code (576 atoms): 35 s on one H200.", "r²SCAN relaxation of the defect in the perfect supercell, with a search for lower electronic states, in our DFT code, 3 runs (576 atoms): 40 to 53 s each on one H100.", "HSE06 single point of the defect in the perfect supercell, with a search for lower electronic states, in our DFT code (576 atoms): 91 s on one H100.", "HSE06 single point of the host alone in the perfect supercell, with a search for lower electronic states, in our DFT code (576 atoms): 79 s on one H200.", "dielectric-dependent r²SCAN hybrid single point of the defect in the perfect supercell, with a search for lower electronic states, in our DFT code (576 atoms): 123 s on one H100.", "dielectric-dependent r²SCAN hybrid single point of the host alone in the perfect supercell, with a search for lower electronic states, in our DFT code (576 atoms): 112 s on one H200."]}